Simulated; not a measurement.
{"formula": "Cu5Te2S2", "space_group": "C2/m", "property": "orbital make-up of the electronic states", "method": {"name": "r²SCAN, with Löwdin's projections of the states", "program": "our DFT code", "known_error": "In our tests on 61 crystals, our DFT code and VASP agreed within 0.05 eV on a centre and 1 point on a share nine times in ten, but another choice of orbitals often changes a share by 10 to 60% of itself, and typically moves a centre by 0.1 eV, or by 0.3 for an early metal's d and 0.7 for a metal's p."}, "notes": ["Our DFT code projects the states on free atoms' orbitals, made orthogonal by Löwdin's method, and our own script averages over energy, so counts and shares are approximate.", "A shell's centre is the mean energy of the middle 80% of its filled states, over all its element's atoms, and its marks are the means around their 10% and 90% points. Its count includes its share of the bonds, so a formally empty shell has one too.", "Energies are from the Fermi level, and states are counted down to −12 eV, or −17 for Te 5s, Te 5p and S 3p. A shell may have gaps between its marks, so its centre is a mean and needn't be a level. Weight in a distant band can pull a mark far out, and the centre too.", "Densities of states are of both spins, and are converged to about 5%, except beside narrow peaks and in dips. Those at the Fermi level are averaged over about 0.1 eV, so beside a steep edge they take in its tail.", "The rest of the states lies in shells that aren't named, such as most elements' outer s, or in no orbital, as between the atoms. Most metals' empty p shells aren't projected on, so their neighbours' counts and shares take in part of that weight.", "These states are calculated without spin–orbit coupling, which would split Te 5p."], "values": {"filled_shells": {"Cu 3d": {"electrons_per_atom": 9.7, "centre_eV": -2.51, "lower_mark_eV": -4.1, "upper_mark_eV": -1.3}, "Te 5s": {"electrons_per_atom": 1.9, "centre_eV": -11.71, "lower_mark_eV": -12.7, "upper_mark_eV": -7.0}, "Te 5p": {"electrons_per_atom": 4.4, "centre_eV": -3.34, "lower_mark_eV": -5.8, "upper_mark_eV": -0.8}, "S 3p": {"electrons_per_atom": 5.0, "centre_eV": -4.33, "lower_mark_eV": -6.2, "upper_mark_eV": -0.7}}, "states_at_the_fermi_level_per_eV_per_atom": 0.41, "mean_states_per_eV_per_atom_in_ranges_from_the_fermi_level": {"−1.5 to 0 eV": 0.79, "−0.3 to 0 eV": 0.5, "0 to 0.3 eV": 0.24, "0 to 1.5 eV": 0.22}, "shares_at_the_fermi_level_percent": {"Cu 3d": 40, "S 3p": 30, "Te 5p": 25, "the rest": 5}, "states_at_the_fermi_level_per_eV_per_atom_of_its_element": {"Cu 3d": 0.29, "Te 5s": 0.006, "Te 5p": 0.46, "S 3p": 0.54}}, "structure": {"cell": {"a": 12.328, "b": 3.954, "c": 7.219, "beta": 93.15}, "sites": [["Cu", "2a", 0, 0, 0], ["Cu", "4i", 0.1856, 0, 0.4599], ["Cu", "4i", 0.3268, 0, 0.008], ["Te", "4i", 0.3989, 0, 0.3796], ["S", "4i", 0.1552, 0, 0.1456]], "relaxed_in": "r²SCAN", "starting_structure": "a calculated one from the Alexandria database"}, "ground_state": {"method": "r²SCAN", "program": "our DFT code", "energy_above_hull_meV_per_atom": 43, "magnetic_order": "none"}, "notes_on_the_results": {"notes": ["Within 1.5 eV of the Fermi level the density of states, per eV and atom and averaged over about 0.1 eV, is highest (1.13) at −1.25 eV. Within 1.5 eV of the Fermi level it is lowest (0.039) at the upper end of that range."]}, "run_times": {"this_property": ["Our DFT code, r²SCAN single point with density of states (9 atoms, 500 k-points, 2,916-point k-mesh for the density of states): 52 s on 16 vCPUs (AMD EPYC)."]}}